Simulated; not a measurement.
{"material": "amorphous B₆₁P₂₂Ca₁₇ oxide", "nominal_atomic_percent": {"B": 23.15, "Ca": 6.45, "O": 62.05, "P": 8.35}, "how_its_cells_were_made": "The learned potential PET-MAD-S 1.6 cooled 6 melts of about 102 atoms (starting temperature 2900 to 3600 K) at 79 to 98 K/ps, with its pressure corrected to DFT's, to 45% of their starting temperature, and then to 300 K in a few ps. VASP, in r²SCAN+rVV10 without spin, then relaxed each glass's atoms and volume at 0 K. Springs kept the hot anions from pairing. So fast a quench leaves more disorder than a real glass has, and the composition may really crystallise or unmix.", "cell": "Number 4 of 6. One cell's values scatter about the glass's.", "atoms_in_the_cell": {"B": 23, "Ca": 6, "O": 63, "P": 9}, "structure": {"method": "A learned potential's quench, last relaxed in r²SCAN+rVV10 by our DFT code.", "cubic_cell_side_angstrom": 10.634, "positions_angstrom": {"B": [[10.11, 6.71, 9.61], [4.55, 0.3, 3.09], [10.6, 0.31, 6.79], [1.9, 0.5, 10.54], [7.07, 8.58, 0.27], [4.9, 3.93, 6.93], [5.42, 7.77, 9.15], [3.37, 3.41, 8.66], [9.14, 3.67, 3.77], [4.07, 8.63, 2.35], [5.64, 4.78, 1.0], [3.42, 4.73, 2.41], [4.13, 1.08, 9.51], [8.11, 6.92, 3.2], [9.14, 10.25, 2.82], [0.14, 8.57, 6.37], [8.85, 7.03, 0.96], [5.37, 10.13, 8.15], [4.91, 5.19, 9.12], [4.77, 4.84, 4.57], [5.66, 6.97, 3.45], [7.69, 4.0, 2.54], [8.94, 8.54, 4.71]], "Ca": [[1.44, 10.19, 4.1], [6.49, 2.66, 9.51], [3.08, 7.26, 7.49], [7.42, 5.35, 6.1], [1.43, 3.07, 5.55], [10.01, 1.69, 1.11]], "O": [[10.45, 8.08, 9.63], [6.76, 9.91, 7.67], [5.45, 6.03, 4.43], [0.36, 3.47, 10.6], [4.59, 5.21, 1.72], [6.0, 0.15, 2.94], [0.08, 5.86, 8.72], [6.4, 1.57, 0.86], [0.85, 1.2, 9.71], [5.34, 0.54, 9.1], [8.25, 0.29, 1.88], [9.39, 0.8, 7.33], [8.25, 9.19, 5.87], [2.86, 3.52, 1.78], [6.38, 9.69, 0.73], [1.97, 3.1, 8.56], [10.36, 0.11, 2.78], [0.78, 0.95, 5.97], [6.49, 7.78, 10.0], [0.21, 9.63, 7.18], [1.7, 8.04, 3.18], [3.25, 8.88, 5.75], [9.03, 6.57, 2.23], [10.35, 8.61, 5.08], [3.79, 9.93, 2.38], [3.45, 7.82, 1.39], [4.16, 1.59, 2.54], [4.8, 8.0, 3.3], [7.85, 4.4, 3.88], [6.8, 4.27, 1.6], [4.1, 2.45, 9.52], [2.31, 8.13, 9.33], [6.81, 6.96, 2.74], [8.42, 7.17, 4.5], [5.78, 9.1, 5.5], [3.72, 4.44, 3.84], [5.75, 4.8, 10.27], [4.55, 0.03, 6.99], [2.32, 5.74, 2.32], [6.86, 7.41, 7.01], [10.11, 3.5, 4.56], [8.58, 9.26, 3.53], [8.86, 3.23, 2.4], [1.46, 5.14, 6.73], [4.83, 8.84, 8.52], [5.66, 4.56, 7.89], [9.26, 6.25, 10.54], [1.13, 7.36, 0.82], [5.31, 4.1, 5.61], [3.79, 3.24, 7.22], [8.65, 1.67, 9.62], [0.72, 7.42, 6.91], [10.32, 2.89, 8.21], [4.21, 0.23, 4.55], [3.58, 4.72, 9.11], [1.91, 1.91, 3.56], [9.55, 5.64, 6.56], [3.12, 0.28, 9.91], [1.19, 9.83, 0.24], [4.82, 6.6, 8.86], [1.96, 1.28, 1.19], [7.88, 2.84, 7.55], [8.29, 8.27, 0.78]], "P": [[2.15, 7.22, 2.04], [8.97, 2.03, 8.18], [1.21, 8.44, 10.24], [0.77, 2.74, 9.38], [6.72, 0.33, 1.59], [0.24, 5.92, 7.13], [6.96, 8.83, 6.58], [4.39, 9.86, 5.7], [2.72, 2.08, 2.29]]}}, "density": {"method": "The volume that VASP's r²SCAN+rVV10 gave after the learned potential's quench.", "known_error": "It was 4% from the measured density (root mean square) in 45 oxide glasses and dense films.", "g_per_cm3": 2.45}, "thermal_conductivity": {"method": "Calculated by the harmonic theory of Allen and Feldman, in r²SCAN+rVV10 without spin, by our plane-wave PAW DFT code. That relaxed the cell's atoms again at its volume, to 0.003 eV/Å, and found its force constants by perturbation theory, at 500 eV and Γ. They were interpolated to 4×4×4 wavevectors, with the long-ranged forces of the Born charges. A mode's diffusivity sums its couplings to the others by the heat flux, and we gave that sum's delta function a Gaussian's standard deviation of 1.8 meV, which is four spacings of the lower half of the modes. The modes have Bose–Einstein statistics, and the structure is frozen at every temperature. Anharmonicity, the long free paths of sound waves, any electrons' heat and a film's interfaces are left out.", "known_error": "It usually reads low, and it failed its check on films. For about 55 bulk oxide glasses at room temperature, it gave a median 0.8 of the measured value, and 0.65 to 1.1 for eight in ten. About a quarter of those were measured as diffusivities, which we multiplied by our own heat capacities. For 19 oxide and nitride films the median was 0.8 too, but that range was 0.5 to 1.6, and it predicted the changes between one laboratory's films no better than assuming none. In–Zn and In–Ga–Zn oxides read 0.45 to 0.75, and no oxide of Hf or Zr could be checked. Other temperatures are nearly unchecked, and the cold values can be much lower still, as Si₃N₄'s was at 100 K.", "at_300_k_w_per_m_k": 0.727, "along_x_y_and_z_at_300_k_w_per_m_k": [0.625, 0.769, 0.786], "by_temperature_w_per_m_k": {"100 K": 0.379, "150 K": 0.505, "200 K": 0.598, "250 K": 0.669, "300 K": 0.727, "400 K": 0.813, "500 K": 0.873, "600 K": 0.915}}, "dielectric_response": {"method": "Perturbation theory in r²SCAN+rVV10 by our DFT code, on a shifted 2×2×2 mesh, with the ions' part from the harmonic modes at Γ. One soft mode can dominate that part in a cell.", "known_error": "These weren't themselves checked against measurements. In 356 oxide cells both constants were a median 2% above those of a method in VASP, whose static constant erred by about 25% against measured oxides. That one was 1.6 to 1.8 times too high for five of nine films with much La or Zr, and only 0.4 to 0.6 of the four highest measured constants, those of Nb₂O₅, SrTa₂O₆, LaLuO₃ and a bismuth borate.", "electronic_dielectric_constant": 2.43, "static_dielectric_constant": 5.97, "mean_born_charges_e": {"B": 2.36, "Ca": 2.46, "O": -1.59, "P": 3.47}}, "run_times": ["r²SCAN+rVV10 relaxation, perturbation theory with a field and Allen–Feldman sums in our DFT code (101 atoms): 417 s on 16 vCPUs (AMD EPYC)."]}